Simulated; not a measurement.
{"title": "Selective deposition: binding and first reactions of Si₃H₈ [trisilane] on Si(110), with one H on each top Si atom", "notation": "A star marks what is bound to the surface. SiH₃ is silyl.", "series": [{"series": "Selective deposition: Si₃H₈ [trisilane] on each surface", "what_changes": "the surface"}, {"series": "Selective deposition: each precursor on Si(110), with one H on each top Si atom", "what_changes": "the precursor"}], "method": {"slab": "The slab was cut from the bulk crystal, with 5 atomic layers and an H-capped back. The lowest layer and its H are held. For this record DFT relaxed all but the 24 held atoms of the slab's 84 (Si₆₀H₂₄), in a periodic cell of 11.53 by 10.87 Å at 90° (1.25 nm²) that is 30 Å high.", "dft": "Plane-wave PAW DFT, with a cutoff of 510 eV (around which the plane waves fade out), a 2×2 mesh of k-points shifted from Γ by 0.5 and 0.5 of a step, Gaussian smearing of 0.01 eV and a dipole correction. Each gas is one molecule in a box, at the same cutoff. Structures were converged on r²SCAN+rVV10's own forces, to 0.03 eV/Å unless a doubt says otherwise, by our optimiser, in which a learned potential only chooses the next point. Each energy is then a single point with a search for lower electronic states, magnetic ones included. The values in HSE06-D3(BJ), optB88-vdW, rev-vdW-DF2 and ωB97M-V are such single points on r²SCAN+rVV10's structures, and not those methods' own minima or saddles. ωB97M-V was run only where r²SCAN+rVV10 gives the slab a gap of over 1.2 eV in all the states concerned.", "search_for_poses": "Poses of the whole molecule were proposed by the learned potential PET-MAD-S 1.6.0 and another learned potential, from 240 starts and by brief heating. DFT relaxed 6 of the lowest. The bound state is the lowest that stayed whole, of those and of the reactions' own starts, and a lower one may exist.", "search_for_reactions": "The sorts of reaction were chosen by rule, from the molecule's groups and the face's sites. Each was searched with the potential PET-MAD (PET-MAD-S 1.6, learned from r²SCAN without spin), with D3(BJ) added, from many docked starts at a few sites of each kind and from the lowest poses, by climbing from half-made bonds and by driving them. A second search with a learned potential proposed further paths. DFT followed the likeliest paths of the likeliest sorts, going by their tops and by how firmly their products are held. A product is its own path's, and a lower one may lie at another site. A saddle has a negative curvature in DFT, and was followed down on both sides. No barrier was searched for between the gas, the bound state and a path's own start. A lower path, or another reaction altogether, may exist.", "warnings": "The optimiser's points go through the program's interface for dynamics, which can warn of a trajectory's energy whenever the search jumps to an unrelated structure. A real change of electronic state at a given structure shows against its single point, and is then listed as a doubt.", "states": "All of these are r²SCAN+rVV10's, unless a key names another method. An atom's number is its place in the cell, and a bonded neighbour is any atom within about 1.3 times the sum of the covalent radii, which at a saddle can be a mere contact. Energies count from the surface before the step, with any arriving gas far away. An imaginary wavenumber is from DFT's curvature along a direction that the optimiser's model gave, so its size is a lower limit. Bader's charges are left out where their basins were doubtful, and on a slab with covalent bonds between like atoms, where their signs can mislead. Löwdin's are on another scale, and are too positive by the electrons that their orbitals miss, as their mean shows. A slab's gap and edges are those of the whole thin slab at its k-points, surface states and underside included, so they aren't the material's own. Those points omit Γ, so they can overstate even the slab's gap, and serve only to compare states. Where a molecule has no bound empty level, its LUMO is a state of its box. The dipole is the whole cell's, and is positive where its positive end is on top. Lists of vibrations hold the other atoms still, and so can give a smaller imaginary one. Positions are those of the molecule and the atoms that hold it, with the vacuum along +z."}, "known_errors": ["This method's transition states missed our check against measurements: r²SCAN+rVV10 put 18 of 19, mostly of small molecules on silicon and metals, lower against the gas than experiments do, and was off by 0.38 eV on average (76% of their mean size, or 3.7 decades in a rate at 250 °C), and rev-vdW-DF2 by 0.30 eV (59%). A second check judged r²SCAN+rVV10's mean errors by pass marks that we fixed beforehand. Its measurements are mostly of small molecules, and its desorptions mostly of weakly bound ones, near 200 K. The 55 free-energy barriers to desorption from metals were 22% off, mostly too high, which passes, but is no better than guessing one value for all (rev-vdW-DF2 was 30% off, mostly too low, and misses). Without Au and Ag r²SCAN+rVV10's error is 32%, which would miss. The 31 on bare oxides and graphite were 18% off, which passes (rev-vdW-DF2 was 29% off, and misses). The 20 prefactors of desorption were 1.5 decades off, mostly too high, which only just passes, but is no better than guessing one value for all. The 16 free-energy barriers to a first reaction on metals were 26% off, mostly too low, which misses (rev-vdW-DF2 was 26% off, mostly too low, and misses). The 14 free-energy barriers to a layer's decomposition on metals were 51% off, mostly too high, which misses, and is no better than guessing one value for all (rev-vdW-DF2 was 50% off, and misses). The worst was four times too high, in a perfect layer that left its fragments no free site, and 3 more layers gave no value. The 10 chances that a precursor reacts at a collision were 4.2 decades off, too high in 8, which misses, and is no better than guessing one value for all (rev-vdW-DF2 was 4.0 decades off, too high in 8, and misses). About half of those references are our estimates from the dose that saturates a face, whereas the calculation is for its best site. The 12 chances that H₂ or CH₄ reacts at a collision with a metal were 1.6 decades off, too high in 12, which passes (rev-vdW-DF2 was 1.0 decades off, too high in 10, and passes). The 43 full layers' densities were 27% off, which misses. On metals the outcome was right for 42 of 43 molecules that react on heating, and 18 of 27 that leave whole, which misses. Another 5 of its slowest cases hadn't ended. No rate was checked for a precursor of Mo, Ru or Hf, on a native oxide, or for any precursor on a layer.", "In r²SCAN+rVV10, 39 bound states moved by 0.02 eV on average (1% of the binding), and by 0.2 eV at most. The tops of 34 fastest reactions moved by 0.11 eV (11% of the barrier): four were lower by 0.1 to 0.5 eV, and three were higher, the worst by 0.8 and 1.2 eV. Once a slower reaction's top fell by 0.5 eV, which made it the fastest. Both searches share their potentials and their rules for sites, so they can miss the same path.", "Outside the rates, energies are electronic ones, extrapolated to no smearing, with no zero-point, thermal or entropy terms and no spin–orbit coupling. They hold for this slab and coverage, and the slab's size wasn't varied for this case.", "The face is one ideal slab, without steps, defects or impurities other than any that its description names, and it carries one such molecule in each cell.", "These are calculated steps on ideal slabs, and no forecast of whether or where a film grows, even where the methods agree. A rule that we built on such steps called 22 of 50 published cases of selective deposition rightly (44%), where always saying “no selectivity” gets 25."], "binding": {"value": {"quantity": "adsorption energy, which is negative where it binds. With its sign turned it's the barrier to desorption, if none lies in the way of adsorption", "eV": {"r²SCAN+rVV10": -0.33, "HSE06-D3(BJ)": -0.5, "optB88-vdW": -0.49, "rev-vdW-DF2": -0.36, "ωB97M-V": -0.44}, "agreement": "The slab's 5 methods with dispersion agree on the sign, and span 0.17 eV, or 52% of r²SCAN+rVV10's value."}, "relaxed_poses_above_the_lowest_in_r²SCAN+rVV10_eV": "0.00, 0.00, 0.00, 0.01, 0.01, 0.02. These are the relaxations' own energies, before any search for a lower magnetic state.", "held_by": "no bond or hydrogen bond, going by distances", "shortest_distances_Å": {"its Si to the face's H": 3.01}, "states": {"the surface alone": {"bonded_neighbours_Å": {"H74": "Si50 1.50", "H80": "Si56 1.50"}, "loewdin_charges_e": {"H74": -0.05, "H80": -0.05, "mean of all atoms": 0.04}, "gap_eV": {"r²SCAN+rVV10": 2.07, "HSE06-D3(BJ)": 2.5}, "band_edges_from_the_vacuum_eV": {"r²SCAN+rVV10": {"highest_filled": -5.3, "lowest_empty": -3.23}, "HSE06-D3(BJ)": {"highest_filled": -5.52, "lowest_empty": -3.02}}, "dipole_e_Å": 0.0}, "the free molecule": {"bonded_neighbours_Å": {"Si85": "H86 1.49, H87 1.49, Si88 2.34, Si92 2.34", "Si88": "H90 1.48, H91 1.48, H89 1.48, Si85 2.34", "Si92": "H93 1.48, H94 1.48, H95 1.48, Si85 2.34"}, "loewdin_charges_e": {"Si85": 0.24, "Si88": 0.4, "Si92": 0.4, "mean of all atoms": 0.05}, "homo_lumo_gap_eV": {"r²SCAN+rVV10": 6.35, "HSE06-D3(BJ)": 6.89}}, "the bound molecule": {"bonded_neighbours_Å": {"H74": "Si50 1.50", "H80": "Si56 1.50", "Si85": "H87 1.49, H86 1.49, Si88 2.34, Si92 2.34", "Si88": "H91 1.49, H89 1.49, H90 1.49, Si85 2.34", "Si92": "H95 1.49, H94 1.49, H93 1.49, Si85 2.34"}, "loewdin_charges_e": {"H74": -0.07, "H80": -0.07, "Si85": 0.23, "Si88": 0.39, "Si92": 0.39, "mean of all atoms": 0.04}, "gap_eV": {"r²SCAN+rVV10": 2.07, "HSE06-D3(BJ)": 2.5}, "dipole_e_Å": -0.01}}, "vibrations": {"method": "r²SCAN+rVV10, harmonic, with imaginary wavenumbers written as negative", "moving_atoms": "H8Si3", "zero_point_energy_less_the_reactants_eV": 0.02, "wavenumbers_per_cm": [2219, 2214, 2210, 2210, 2203, 2199, 2198, 2187, 947, 942, 939, 934, 922, 873, 858, 699, 694, 580, 558, 461, 436, 420, 386, 329, 161, 144, 95, 83, 54, 48, 30, 27, 15]}, "positions_Å": "Si50 5.77 9.51 14.87; Si56 3.84 5.43 14.87; H74 5.77 8.60 16.05; H80 3.83 6.33 16.07; Si85 4.54 8.11 18.90; H86 3.78 8.46 20.13; H87 3.70 8.49 17.73; Si88 4.98 5.81 18.88; H89 5.57 5.41 20.18; H90 3.74 5.02 18.66; H91 5.94 5.49 17.80; Si92 6.54 9.34 18.87; H93 6.30 10.71 18.34; H94 7.56 8.67 18.02; H95 7.08 9.45 20.25"}, "reactions": [{"sort": "a swap of its SiH₃ for the hydrogen of the face's Si–H", "equation": "Si–H* + Si₃H₈ → Si–SiH₃* + SiH₃(SiH₃)", "reacting_bonds": {"where_the_path's_search_began": "at a SiH bonded to three Si", "bonds_to_form": ["Si52–Si92", "Si85–H76"], "bonds_to_break": ["Si52–H76"], "bonds_free_to_break_or_stay": ["Si85–Si92"]}, "outcome": "One saddle was found on the path.", "clusters": "A value “on a cluster” is the slab's in ωB97M-V, plus the named method's less ωB97M-V's on H18Si7, which is cut from each structure around the reacting atoms, with H on its 7 cut bonds. A gas is its own cluster. Those runs are the DFT code's, all-electron and scalar-relativistic, with the functionals in x2c-TZVPPall with added diffuse functions, and with no counterpoise correction. CCSD(T) is on restricted Hartree–Fock orbitals, with a frozen core and frozen natural orbitals, in x2c-TZVPPall, and MP2 adds the step to x2c-QZVPPall with diffuse functions, without extrapolating. Whatever the cluster leaves out, such as most of a molecule's binding by dispersion, stays the hybrid's. As a test of the cut, the change from r²SCAN+rVV10 to ωB97M-V in the barrier differs by 0.00 eV between cluster and slab, or 0% of that value.", "values": [{"quantity": "barrier, from the bound molecule to the highest saddle", "eV": {"r²SCAN+rVV10": 2.35, "HSE06-D3(BJ)": 2.37, "optB88-vdW": 2.48, "rev-vdW-DF2": 2.33, "ωB97M-V": 2.79}, "agreement": "The slab's 5 methods with dispersion span 0.46 eV, or 20% of r²SCAN+rVV10's value."}, {"quantity": "energy of the highest saddle, from the reactants apart", "eV": {"r²SCAN+rVV10": 2.02, "CCSD(T) on a cluster": 2.4, "HSE06-D3(BJ)": 1.87, "optB88-vdW": 1.99, "rev-vdW-DF2": 1.97, "ωB97M-V": 2.35}, "agreement": "The slab's 5 methods with dispersion agree on the sign, and span 0.48 eV, or 24% of r²SCAN+rVV10's value."}, {"quantity": "reaction energy with all the products on the surface, from the reactants apart", "eV": {"r²SCAN+rVV10": -0.33, "CCSD(T) on a cluster": -0.43, "HSE06-D3(BJ)": -0.52, "optB88-vdW": -0.47, "rev-vdW-DF2": -0.36, "ωB97M-V": -0.43}, "agreement": "The slab's 5 methods with dispersion agree on the sign, and span 0.19 eV, or 58% of r²SCAN+rVV10's value."}, {"quantity": "reaction energy with the by-product in the gas, from the reactants apart", "eV": {"r²SCAN+rVV10": -0.14, "CCSD(T) on a cluster": -0.2, "HSE06-D3(BJ)": -0.24, "optB88-vdW": -0.19, "rev-vdW-DF2": -0.16, "ωB97M-V": -0.19}, "agreement": "The slab's 5 methods with dispersion agree on the sign, and span 0.10 eV, or 71% of r²SCAN+rVV10's value."}, {"quantity": "desorption energy of the by-product, which includes the surface's relaxation afterwards, with no barrier searched for", "eV": {"r²SCAN+rVV10": 0.19, "CCSD(T) on a cluster": 0.24, "HSE06-D3(BJ)": 0.28, "optB88-vdW": 0.28, "rev-vdW-DF2": 0.2, "ωB97M-V": 0.24}, "agreement": "The slab's 5 methods with dispersion agree on the sign, and span 0.09 eV, or 47% of r²SCAN+rVV10's value."}], "states": [{"state": "the path's start", "is": "a minimum", "energy_eV": -0.24, "lengths_Å": {"Si52–Si92": 3.96, "Si85–H76": 2.96, "Si52–H76": 1.5, "Si85–Si92": 2.35}, "bonded_neighbours_Å": {"Si52": "H76 1.50, Si57 2.34, Si59 2.34, Si47 2.35", "H76": "Si52 1.50", "Si85": "H86 1.49, H87 1.49, Si88 2.34, Si92 2.35", "Si92": "H93 1.49, H95 1.49, H94 1.49, Si85 2.35"}, "loewdin_charges_e": {"Si52": 0.14, "H76": -0.07, "Si85": 0.22, "Si92": 0.39, "mean of all atoms": 0.04}, "gap_eV": {"r²SCAN+rVV10": 2.07, "HSE06-D3(BJ)": 2.5}, "dipole_e_Å": -0.02}, {"state": "the saddle", "is": "a saddle", "energy_eV": 2.02, "lengths_Å": {"Si52–Si92": 2.5, "Si85–H76": 1.84, "Si52–H76": 2.02, "Si85–Si92": 2.45}, "angles_deg": {"H76–Si52–Si92": 47, "Si85–Si92–Si52": 101, "Si52–H76–Si85": 163, "Si92–Si85–H76": 49}, "imaginary_wavenumber_per_cm": 798, "bonded_neighbours_Å": {"Si52": "Si57 2.35, Si59 2.37, Si47 2.38, Si92 2.50", "H76": "Si85 1.84, Si92 1.86", "Si85": "H87 1.48, H86 1.49, H76 1.84, Si88 2.36, Si92 2.45", "Si92": "H93 1.50, H95 1.50, H94 1.51, H76 1.86, Si85 2.45, Si52 2.50"}, "loewdin_charges_e": {"Si52": 0.06, "H76": -0.04, "Si85": 0.32, "Si92": 0.4, "mean of all atoms": 0.04}, "gap_eV": {"r²SCAN+rVV10": 2.02, "HSE06-D3(BJ)": 2.45}, "dipole_e_Å": -0.03}, {"state": "the path's end", "is": "a minimum", "energy_eV": -0.33, "lengths_Å": {"Si52–Si92": 2.36, "Si85–H76": 1.49, "Si52–H76": 5.07, "Si85–Si92": 4.35}, "bonded_neighbours_Å": {"Si52": "Si59 2.35, Si57 2.35, Si92 2.36, Si47 2.36", "H76": "Si85 1.49", "Si85": "H76 1.49, H86 1.49, H87 1.49, Si88 2.34", "Si92": "H93 1.48, H94 1.49, H95 1.49, Si52 2.36"}, "loewdin_charges_e": {"Si52": -0.01, "H76": -0.08, "Si85": 0.38, "Si92": 0.39, "mean of all atoms": 0.04}, "gap_eV": {"r²SCAN+rVV10": 2.05, "HSE06-D3(BJ)": 2.49}, "dipole_e_Å": -0.01}, {"state": "the surface after the step", "is": "a minimum", "lengths_Å": {"Si52–Si92": 2.36}, "bonded_neighbours_Å": {"Si52": "Si59 2.35, Si57 2.35, Si92 2.36, Si47 2.36", "Si92": "H93 1.48, H94 1.49, H95 1.49, Si52 2.36"}, "loewdin_charges_e": {"Si52": -0.01, "Si92": 0.41, "mean of all atoms": 0.04}, "gap_eV": {"r²SCAN+rVV10": 2.05, "HSE06-D3(BJ)": 2.49}, "band_edges_from_the_vacuum_eV": {"r²SCAN+rVV10": {"highest_filled": -5.31, "lowest_empty": -3.26}, "HSE06-D3(BJ)": {"highest_filled": -5.55, "lowest_empty": -3.06}}, "dipole_e_Å": -0.01}, {"state": "the leaving gas", "is": "a molecule of Si₂H₆", "lengths_Å": {"Si85–H76": 1.48}, "bonded_neighbours_Å": {"H76": "Si85 1.48", "Si85": "H76 1.48, H86 1.48, H87 1.48, Si88 2.33"}, "loewdin_charges_e": {"H76": -0.07, "Si85": 0.4, "mean of all atoms": 0.05}, "homo_lumo_gap_eV": {"r²SCAN+rVV10": 7.19, "HSE06-D3(BJ)": 7.46}}], "vibrations_at_its_top": {"method": "r²SCAN+rVV10, harmonic, with imaginary wavenumbers written as negative", "moving_atoms": "H9Si4", "zero_point_energy_less_the_reactants_eV": -0.03, "wavenumbers_per_cm": [2225, 2214, 2214, 2193, 2187, 2120, 2094, 2036, 1252, 1231, 1023, 939, 937, 900, 887, 858, 748, 730, 660, 608, 573, 506, 486, 417, 411, 387, 353, 335, 302, 288, 168, 134, 109, 94, 90, 78, 41, 21, -801]}, "positions_Å": {"the saddle": "Si47 9.62 8.15 13.05; Si52 9.61 9.53 14.98; Si57 7.69 10.87 14.90; Si59 11.52 10.91 14.82; H76 9.06 8.28 16.47; Si85 8.82 7.52 18.13; H86 7.35 7.76 18.11; H87 9.18 6.13 17.74; Si88 9.54 7.81 20.35; H89 9.26 9.21 20.78; H90 8.83 6.88 21.27; H91 11.00 7.56 20.44; Si92 10.38 9.24 17.35; H93 11.17 8.04 16.92; H94 11.43 9.98 18.14; H95 9.21 10.16 17.54", "the surface after the step": "Si47 9.61 8.14 13.00; Si52 9.62 9.52 14.91; Si57 7.70 10.87 14.87; Si59 11.53 10.88 14.86; Si92 9.74 8.59 17.07; H93 9.35 7.16 17.19; H94 11.13 8.73 17.58; H95 8.84 9.39 17.94"}}, {"sort": "exchange of its SiH₃ with the face's Si–H", "equation": "Si–H* + Si₃H₈ → Si–SiH₂(SiH₃)* + SiH₄", "reacting_bonds": {"where_the_path's_search_began": "at a SiH bonded to three Si, with that group's own hydrogen", "bonds_to_form": ["H82–Si88", "Si85–Si58"], "bonds_to_break": ["Si58–H82", "Si85–Si88"]}, "outcome": "One saddle was found on the path.", "clusters": "A value “on a cluster” is the slab's in ωB97M-V, plus the named method's less ωB97M-V's on H18Si7, which is cut from each structure around the reacting atoms, with H on its 7 cut bonds. A gas is its own cluster. Those runs are the DFT code's, all-electron and scalar-relativistic, with the functionals in x2c-TZVPPall with added diffuse functions, and with no counterpoise correction. CCSD(T) is on restricted Hartree–Fock orbitals, with a frozen core and frozen natural orbitals, in x2c-TZVPPall, and MP2 adds the step to x2c-QZVPPall with diffuse functions, without extrapolating. Whatever the cluster leaves out, such as most of a molecule's binding by dispersion, stays the hybrid's. As a test of the cut, the change from r²SCAN+rVV10 to ωB97M-V in the barrier differs by 0.04 eV between cluster and slab, or 2% of that value.", "values": [{"quantity": "barrier, from the bound molecule to the highest saddle", "eV": {"r²SCAN+rVV10": 2.42, "HSE06-D3(BJ)": 2.39, "optB88-vdW": 2.51, "rev-vdW-DF2": 2.37, "ωB97M-V": 2.77}, "agreement": "The slab's 5 methods with dispersion span 0.40 eV, or 17% of r²SCAN+rVV10's value."}, {"quantity": "energy of the highest saddle, from the reactants apart", "eV": {"r²SCAN+rVV10": 2.09, "CCSD(T) on a cluster": 2.38, "HSE06-D3(BJ)": 1.89, "optB88-vdW": 2.02, "rev-vdW-DF2": 2.01, "ωB97M-V": 2.33}, "agreement": "The slab's 5 methods with dispersion agree on the sign, and span 0.44 eV, or 21% of r²SCAN+rVV10's value."}, {"quantity": "reaction energy with all the products on the surface, from the reactants apart", "eV": {"r²SCAN+rVV10": -0.4, "CCSD(T) on a cluster": -0.56, "HSE06-D3(BJ)": -0.65, "optB88-vdW": -0.59, "rev-vdW-DF2": -0.46, "ωB97M-V": -0.55}, "agreement": "The slab's 5 methods with dispersion agree on the sign, and span 0.25 eV, or 62% of r²SCAN+rVV10's value."}, {"quantity": "reaction energy with the by-product in the gas, from the reactants apart", "eV": {"r²SCAN+rVV10": -0.24, "CCSD(T) on a cluster": -0.35, "HSE06-D3(BJ)": -0.4, "optB88-vdW": -0.33, "rev-vdW-DF2": -0.27, "ωB97M-V": -0.33}, "agreement": "The slab's 5 methods with dispersion agree on the sign, and span 0.16 eV, or 67% of r²SCAN+rVV10's value."}, {"quantity": "desorption energy of the by-product, which includes the surface's relaxation afterwards, with no barrier searched for", "eV": {"r²SCAN+rVV10": 0.16, "CCSD(T) on a cluster": 0.21, "HSE06-D3(BJ)": 0.25, "optB88-vdW": 0.26, "rev-vdW-DF2": 0.19, "ωB97M-V": 0.21}, "agreement": "The slab's 5 methods with dispersion agree on the sign, and span 0.10 eV, or 62% of r²SCAN+rVV10's value."}], "states": [{"state": "the saddle", "is": "a saddle", "energy_eV": 2.09, "lengths_Å": {"H82–Si88": 1.91, "Si85–Si58": 2.52, "Si58–H82": 1.89, "Si85–Si88": 2.46}, "angles_deg": {"Si58–H82–Si88": 157, "Si85–Si88–H82": 48, "H82–Si58–Si85": 46, "Si88–Si85–Si58": 97}, "imaginary_wavenumber_per_cm": 809, "bonded_neighbours_Å": {"Si58": "H82 1.89, Si49 2.35, Si51 2.36, Si40 2.38, Si85 2.52", "H82": "Si85 1.83, Si58 1.89", "Si85": "H86 1.50, H87 1.52, H82 1.83, Si92 2.38, Si88 2.46, Si58 2.52", "Si88": "H89 1.48, H90 1.48, H91 1.49, Si85 2.46"}, "loewdin_charges_e": {"Si58": 0.09, "H82": -0.04, "Si85": 0.24, "Si88": 0.47, "mean of all atoms": 0.04}, "gap_eV": {"r²SCAN+rVV10": 1.98, "HSE06-D3(BJ)": 2.42}, "dipole_e_Å": -0.09}, {"state": "the path's end", "is": "a minimum", "energy_eV": -0.4, "lengths_Å": {"H82–Si88": 1.48, "Si85–Si58": 2.37, "Si58–H82": 5.81, "Si85–Si88": 5.62}, "bonded_neighbours_Å": {"Si58": "Si51 2.34, Si49 2.35, Si40 2.36, Si85 2.37", "H82": "Si88 1.48", "Si85": "H86 1.48, H87 1.49, Si92 2.35, Si58 2.37", "Si88": "H90 1.48, H89 1.48, H91 1.48, H82 1.48"}, "loewdin_charges_e": {"Si58": 0.0, "H82": -0.09, "Si85": 0.24, "Si88": 0.53, "mean of all atoms": 0.04}, "gap_eV": {"r²SCAN+rVV10": 2.05, "HSE06-D3(BJ)": 2.49}, "dipole_e_Å": -0.03}, {"state": "the surface after the step", "is": "a minimum", "lengths_Å": {"Si85–Si58": 2.37}, "bonded_neighbours_Å": {"Si58": "Si51 2.34, Si49 2.35, Si40 2.36, Si85 2.37", "Si85": "H86 1.48, H87 1.49, Si92 2.35, Si58 2.37"}, "loewdin_charges_e": {"Si58": 0.0, "Si85": 0.24, "mean of all atoms": 0.04}, "gap_eV": {"r²SCAN+rVV10": 2.05, "HSE06-D3(BJ)": 2.49}, "band_edges_from_the_vacuum_eV": {"r²SCAN+rVV10": {"highest_filled": -5.32, "lowest_empty": -3.27}, "HSE06-D3(BJ)": {"highest_filled": -5.56, "lowest_empty": -3.07}}, "dipole_e_Å": -0.02}]}, {"sort": "scission of its Si–H bond", "equation": "Si₃H₈ → SiH(SiH₃)₂* + H*, opening one of the face's Si–Si bonds", "reacting_bonds": {"where_the_path's_search_began": "with the molecule's Si brought to a SiH bonded to three Si, and its H to a SiH bonded to three Si, across the bond between those", "bonds_to_form": ["Si85–Si51", "H86–Si58"], "bonds_to_break": ["Si85–H86", "Si51–Si58"]}, "outcome": "One saddle was found on the path.", "clusters": "A value “on a cluster” is the slab's in ωB97M-V, plus the named method's less ωB97M-V's on H22Si9, which is cut from each structure around the reacting atoms, with H on its 10 cut bonds. A gas is its own cluster. Those runs are the DFT code's, all-electron and scalar-relativistic, with the functionals in x2c-TZVPPall with added diffuse functions, and with no counterpoise correction. CCSD(T) is on restricted Hartree–Fock orbitals, with a frozen core and frozen natural orbitals, in x2c-TZVPPall, and MP2 adds the step to x2c-QZVPPall with diffuse functions, without extrapolating. Whatever the cluster leaves out, such as most of a molecule's binding by dispersion, stays the hybrid's. As a test of the cut, the change from r²SCAN+rVV10 to ωB97M-V in the barrier differs by 0.01 eV between cluster and slab, or 0% of that value.", "values": [{"quantity": "barrier, from the bound molecule to the highest saddle", "eV": {"r²SCAN+rVV10": 2.49, "HSE06-D3(BJ)": 2.48, "optB88-vdW": 2.54, "rev-vdW-DF2": 2.4, "ωB97M-V": 2.87}, "agreement": "The slab's 5 methods with dispersion span 0.47 eV, or 19% of r²SCAN+rVV10's value."}, {"quantity": "energy of the highest saddle, from the reactants apart", "eV": {"r²SCAN+rVV10": 2.16, "CCSD(T) on a cluster": 2.48, "HSE06-D3(BJ)": 1.98, "optB88-vdW": 2.05, "rev-vdW-DF2": 2.04, "ωB97M-V": 2.43}, "agreement": "The slab's 5 methods with dispersion agree on the sign, and span 0.45 eV, or 21% of r²SCAN+rVV10's value."}, {"quantity": "reaction energy with all the products on the surface, from the reactants apart", "eV": {"r²SCAN+rVV10": 0.71, "CCSD(T) on a cluster": 0.61, "HSE06-D3(BJ)": 0.4, "optB88-vdW": 0.59, "rev-vdW-DF2": 0.67, "ωB97M-V": 0.55}, "agreement": "The slab's 5 methods with dispersion agree on the sign, and span 0.31 eV, or 44% of r²SCAN+rVV10's value."}], "states": [{"state": "the saddle", "is": "a saddle", "energy_eV": 2.16, "lengths_Å": {"Si85–Si51": 2.48, "H86–Si58": 1.79, "Si85–H86": 1.97, "Si51–Si58": 2.51}, "angles_deg": {"H86–Si85–Si51": 46, "Si58–Si51–Si85": 95, "Si85–H86–Si58": 156, "Si51–Si58–H86": 46}, "imaginary_wavenumber_per_cm": 621, "bonded_neighbours_Å": {"Si51": "H75 1.53, H86 1.80, Si48 2.39, Si60 2.40, Si85 2.48, Si58 2.51", "Si58": "H82 1.50, H86 1.79, Si49 2.36, Si40 2.37, Si51 2.51", "Si85": "H87 1.50, Si92 2.34, Si88 2.35, Si51 2.48", "H86": "Si58 1.79, Si51 1.80"}, "loewdin_charges_e": {"Si51": 0.19, "Si58": 0.23, "Si85": 0.13, "H86": -0.04, "mean of all atoms": 0.04}, "gap_eV": {"r²SCAN+rVV10": 1.75, "HSE06-D3(BJ)": 2.19}, "dipole_e_Å": 0.01}, {"state": "the path's end", "is": "a minimum", "energy_eV": 0.71, "lengths_Å": {"Si85–Si51": 2.37, "H86–Si58": 1.49, "Si85–H86": 3.26, "Si51–Si58": 3.34}, "bonded_neighbours_Å": {"Si51": "H75 1.49, Si48 2.33, Si60 2.33, Si85 2.37", "Si58": "H86 1.49, H82 1.49, Si49 2.35, Si40 2.37", "Si85": "H87 1.49, Si92 2.35, Si88 2.35, Si51 2.37", "H86": "Si58 1.49"}, "loewdin_charges_e": {"Si51": 0.15, "Si58": 0.28, "Si85": 0.08, "H86": -0.08, "mean of all atoms": 0.04}, "gap_eV": {"r²SCAN+rVV10": 2.03, "HSE06-D3(BJ)": 2.46}, "dipole_e_Å": -0.04}]}, {"sort": "scission of its Si–SiH₃ bond", "equation": "Si₃H₈ → SiH₂(SiH₃)* + SiH₃*, opening one of the face's Si–Si bonds", "reacting_bonds": {"where_the_path's_search_began": "with the molecule's Si brought to a SiH bonded to three Si, and its Si to a SiH bonded to three Si, across the bond between those", "bonds_to_form": ["Si85–Si49", "Si88–Si58"], "bonds_to_break": ["Si85–Si88", "Si49–Si58"]}, "outcome": "One saddle was found on the path. The product has a lower form, which a learned potential found and DFT relaxed, and the way to it wasn't calculated. The reaction energy is that form's.", "values": [{"quantity": "barrier, from the bound molecule to the highest saddle", "eV": {"r²SCAN+rVV10": 3.03, "HSE06-D3(BJ)": 3.04, "optB88-vdW": 2.97, "rev-vdW-DF2": 2.85}, "agreement": "The slab's 4 methods with dispersion span 0.19 eV, or 6% of r²SCAN+rVV10's value."}, {"quantity": "energy of the highest saddle, from the reactants apart", "eV": {"r²SCAN+rVV10": 2.7, "HSE06-D3(BJ)": 2.54, "optB88-vdW": 2.48, "rev-vdW-DF2": 2.48}, "agreement": "The slab's 4 methods with dispersion agree on the sign, and span 0.22 eV, or 8% of r²SCAN+rVV10's value."}, {"quantity": "reaction energy with all the products on the surface, from the reactants apart", "eV": {"r²SCAN+rVV10": 0.75, "HSE06-D3(BJ)": 0.39, "optB88-vdW": 0.61, "rev-vdW-DF2": 0.69}, "agreement": "The slab's 4 methods with dispersion agree on the sign, and span 0.36 eV, or 48% of r²SCAN+rVV10's value."}], "states": [{"state": "the saddle", "is": "a saddle", "energy_eV": 2.7, "lengths_Å": {"Si85–Si49": 2.74, "Si88–Si58": 2.49, "Si85–Si88": 2.93, "Si49–Si58": 2.41}, "angles_deg": {"Si88–Si85–Si49": 93, "Si58–Si49–Si85": 79, "Si85–Si88–Si58": 74, "Si49–Si58–Si88": 114}, "imaginary_wavenumber_per_cm": 350, "bonded_neighbours_Å": {"Si49": "H73 1.50, Si56 2.36, Si46 2.38, Si58 2.41, Si85 2.74", "Si58": "H82 1.52, Si49 2.41, Si40 2.43, Si51 2.44, Si88 2.49", "Si85": "H87 1.49, H86 1.50, Si92 2.34, Si49 2.74", "Si88": "H90 1.48, H91 1.49, H89 1.49, Si58 2.49"}, "loewdin_charges_e": {"Si49": 0.13, "Si58": 0.1, "Si85": 0.22, "Si88": 0.39, "mean of all atoms": 0.04}, "gap_eV": {"r²SCAN+rVV10": 1.11, "HSE06-D3(BJ)": 1.47}, "dipole_e_Å": -0.03}, {"state": "the settled product", "bonded_neighbours_Å": {"Si49": "H73 1.50, Si56 2.34, Si85 2.35, Si46 2.37", "Si58": "H82 1.49, Si51 2.34, Si40 2.35, Si88 2.37", "Si85": "H87 1.48, H86 1.49, Si92 2.34, Si49 2.35", "Si88": "H90 1.48, H89 1.48, H91 1.48, Si58 2.37"}, "loewdin_charges_e": {"Si49": 0.12, "Si58": 0.11, "Si85": 0.24, "Si88": 0.41, "mean of all atoms": 0.04}, "gap_eV": {"r²SCAN+rVV10": 2.05, "HSE06-D3(BJ)": 2.48}, "dipole_e_Å": -0.04}]}], "other_sorts_that_were_searched": [{"sort": "exchange of its H with the face's Si–H", "equation": "Si–H* + Si₃H₈ → Si–SiH(SiH₃)₂* + H₂", "outcome": "The potential ranked it behind those above, so DFT didn't follow it."}], "rates": {"about": "Rates are by transition-state theory, from each named method's energies on r²SCAN+rVV10's structures, with a value for each temperature. The spread is the range of the methods' logarithms. rev-vdW-DF2 and optB88-vdW are close kin, so their agreement shows little. Gases are ideal, with their translation, rigid rotation, symmetry number and spin. Calculated vibrations are r²SCAN+rVV10's harmonic ones, of the whole molecule and of the surface's light atoms that it engages. A small imaginary one counts as real, and any under 50 cm⁻¹ is raised to that. Estimated vibrations come from a rule of ours, which turns a gas's rigid motions into soft vibrations and is fitted to calculated ones, so their prefactors are only typical ones. On 919 calculated states, most of them outside that fit, it misses the free energy's thermal part by 12% on average (about 13-fold in a rate at 280 °C), and by far more with bulky ligands, so it's shifted to match a like calculated state where there is one. Every site is taken to cover 0.2 nm², to match the calculated one, to ignore its neighbours and to trap each molecule that strikes it while it's empty. Desorption follows from that by detailed balance. “At once” marks a constant over kT/h, about 10¹³ s⁻¹, where this theory fails and no spread is given. A reaction's rate is how fast an unreacted site is converted for good, if that were its only reaction. A product can fall back until its by-product leaves, or until a further step uses it up, which is assumed to take a second. Only the time that a site spends unreacted is counted, so a rate can exceed that step's. The rate includes the wait for a molecule, so it can't exceed the collisions, and methods that all reach that limit may still differ on the barrier. Tunnelling, other conformers and a weakly bound molecule's free gliding are left out, so the spread isn't the whole error. These are single steps on an ideal face, and not rates of growth.", "celsius": [150, 250, 350, 450], "gas_pressure_Pa": 10, "log10_collisions_with_a_site_per_second": [4.4, 4.4, 4.3, 4.3], "the_whole_molecule": {"vibrations": "calculated", "entropy_of_adsorption_J_per_mol_K_at_250_C_and_1_bar": -155, "desorption": {"log10_rate_constant_per_second": {"r²SCAN+rVV10": ["at once", "at once", "at once", "at once"], "rev-vdW-DF2": ["at once", "at once", "at once", "at once"], "optB88-vdW": [11.7, 12.6, "at once", "at once"], "HSE06-D3(BJ)": [11.6, 12.5, 13.1, "at once"], "ωB97M-V": [12.3, "at once", "at once", "at once"]}}, "log10_share_of_sites_taken_if_it_did_not_react": {"r²SCAN+rVV10": [-9.2, -9.8, -10.2, -10.4], "rev-vdW-DF2": [-8.8, -9.4, -9.9, -10.1], "optB88-vdW": [-7.3, -8.2, -8.8, -9.2], "HSE06-D3(BJ)": [-7.2, -8.1, -8.8, -9.2], "ωB97M-V": [-7.9, -8.7, -9.2, -9.6], "spread": [2.0, 1.7, 1.4, 1.2]}}, "reactions": [{"equation": "Si–H* + Si₃H₈ → Si–SiH₃* + SiH₃(SiH₃)", "vibrations": "calculated", "over_its_transition_state_from_the_bound_molecule": {"log10_prefactor_per_second_at_250_C": 11.7, "arrhenius_activation_energy_eV_at_250_C": {"r²SCAN+rVV10": 2.29, "rev-vdW-DF2": 2.28, "optB88-vdW": 2.43, "HSE06-D3(BJ)": 2.31, "ωB97M-V": 2.73}, "log10_rate_constant_per_second": {"r²SCAN+rVV10": [-15.7, -10.4, -6.9, -4.3], "rev-vdW-DF2": [-15.5, -10.3, -6.7, -4.2], "optB88-vdW": [-17.3, -11.7, -8.0, -5.3], "HSE06-D3(BJ)": [-15.9, -10.6, -7.0, -4.4], "ωB97M-V": [-20.9, -14.7, -10.4, -7.4], "spread": [5.4, 4.4, 3.7, 3.2]}}, "log10_reverse_rate_constant_per_second": {"r²SCAN+rVV10": [-16.1, -10.9, -7.4, -4.8], "rev-vdW-DF2": [-15.8, -10.7, -7.2, -4.7], "optB88-vdW": [-17.4, -11.9, -8.2, -5.6], "HSE06-D3(BJ)": [-16.5, -11.2, -7.6, -5.0], "ωB97M-V": [-21.2, -15.0, -10.8, -7.8], "spread": [5.4, 4.3, 3.6, 3.1]}, "desorption_of_its_by_product": {"log10_rate_constant_per_second": {"r²SCAN+rVV10": ["at once", "at once", "at once", "at once"], "rev-vdW-DF2": ["at once", "at once", "at once", "at once"], "optB88-vdW": [12.8, "at once", "at once", "at once"], "HSE06-D3(BJ)": [12.9, "at once", "at once", "at once"], "ωB97M-V": ["at once", "at once", "at once", "at once"]}}, "log10_chance_that_a_colliding_molecule_reacts_before_it_leaves": {"r²SCAN+rVV10": [-29.3, -24.6, -21.4, -19.0], "rev-vdW-DF2": [-28.7, -24.1, -20.9, -18.6], "optB88-vdW": [-28.9, -24.3, -21.1, -18.8], "HSE06-D3(BJ)": [-27.5, -23.1, -20.1, -17.9], "ωB97M-V": [-33.2, -27.7, -24.0, -21.3], "spread": [5.7, 4.6, 3.9, 3.4]}, "log10_rate_per_site_per_second_if_it_were_the_only_reaction": {"r²SCAN+rVV10": [-24.9, -20.2, -17.0, -14.7], "rev-vdW-DF2": [-24.2, -19.7, -16.6, -14.3], "optB88-vdW": [-24.5, -19.9, -16.8, -14.5], "HSE06-D3(BJ)": [-23.0, -18.7, -15.8, -13.6], "ωB97M-V": [-28.8, -23.4, -19.7, -17.0], "spread": [5.8, 4.7, 3.9, 3.4]}}, {"equation": "Si–H* + Si₃H₈ → Si–SiH₂(SiH₃)* + SiH₄", "vibrations": "calculated and estimated", "over_its_transition_state_from_the_bound_molecule": {"log10_prefactor_per_second_at_250_C": 11.6, "log10_rate_constant_per_second": {"r²SCAN+rVV10": [-16.5, -11.1, -7.5, -4.9], "rev-vdW-DF2": [-16.0, -10.7, -7.1, -4.5], "optB88-vdW": [-17.6, -12.0, -8.2, -5.5], "HSE06-D3(BJ)": [-16.1, -10.8, -7.2, -4.6], "ωB97M-V": [-20.7, -14.6, -10.4, -7.3], "spread": [4.7, 3.9, 3.3, 2.8]}}, "log10_rate_per_site_per_second_if_it_were_the_only_reaction": {"r²SCAN+rVV10": [-25.7, -20.9, -17.6, -15.2], "rev-vdW-DF2": [-24.8, -20.1, -17.0, -14.7], "optB88-vdW": [-24.9, -20.2, -17.0, -14.7], "HSE06-D3(BJ)": [-23.3, -19.0, -16.0, -13.8], "ωB97M-V": [-28.6, -23.2, -19.6, -16.9], "spread": [5.3, 4.2, 3.6, 3.1]}}, {"equation": "Si₃H₈ → SiH(SiH₃)₂* + H*, opening one of the face's Si–Si bonds", "note": "By r²SCAN+rVV10 at 350 °C its product mostly falls back, so its rate rests on the assumed further step, and would be higher if that is quicker.", "vibrations": "calculated and estimated", "over_its_transition_state_from_the_bound_molecule": {"log10_prefactor_per_second_at_250_C": 11.9, "log10_rate_constant_per_second": {"r²SCAN+rVV10": [-16.9, -11.4, -7.7, -4.9], "rev-vdW-DF2": [-15.9, -10.6, -7.0, -4.3], "optB88-vdW": [-17.6, -11.9, -8.1, -5.3], "HSE06-D3(BJ)": [-16.8, -11.3, -7.6, -4.9], "ωB97M-V": [-21.5, -15.1, -10.8, -7.6], "spread": [5.6, 4.5, 3.8, 3.3]}}, "log10_rate_per_site_per_second_if_it_were_the_only_reaction": {"r²SCAN+rVV10": [-26.1, -21.3, -19.3, -18.4], "rev-vdW-DF2": [-24.7, -20.3, -19.0, -18.2], "optB88-vdW": [-24.8, -20.2, -18.3, -17.6], "HSE06-D3(BJ)": [-24.0, -19.4, -16.9, -16.3], "ωB97M-V": [-29.4, -23.8, -20.0, -17.5], "spread": [5.4, 4.4, 3.1, 2.1]}}, {"equation": "Si₃H₈ → SiH₂(SiH₃)* + SiH₃*, opening one of the face's Si–Si bonds", "vibrations": "calculated and estimated", "over_its_transition_state_from_the_bound_molecule": {"log10_prefactor_per_second_at_250_C": 11.7, "log10_rate_constant_per_second": {"r²SCAN+rVV10": [-24.4, -17.5, -12.8, -9.4], "rev-vdW-DF2": [-22.2, -15.7, -11.3, -8.2], "optB88-vdW": [-23.7, -16.9, -12.3, -9.0], "HSE06-D3(BJ)": [-24.6, -17.6, -12.9, -9.5], "spread": [2.4, 1.9, 1.6, 1.3]}}, "log10_rate_per_site_per_second_if_it_were_the_only_reaction": {"r²SCAN+rVV10": [-33.6, -27.3, -23.0, -19.9], "rev-vdW-DF2": [-31.0, -25.2, -21.2, -18.8], "optB88-vdW": [-30.9, -25.1, -21.1, -18.5], "HSE06-D3(BJ)": [-31.7, -25.8, -21.7, -18.7], "spread": [2.7, 2.2, 1.9, 1.4]}}]}, "run_times": ["placing of the adsorbate's starts, by geometry alone: 3 s on 4 vCPUs (AMD EPYC).", "relaxations with a learned potential, and not DFT, 2 runs (95 atoms): 1 to 31 s each on one shared H100.", "anneals by molecular dynamics, and relaxations with a learned potential, and not DFT, 5 runs (87 to 95 atoms): 31 to 84 s each on one shared H100.", "search for poses with the learned potential PET-MAD-S 1.6.0 and D3 (95 atoms): 957 s on 16 vCPUs (AMD EPYC).", "r²SCAN+rVV10 relaxation, with the learned potential PET-MAD choosing the steps, 17 runs (84 to 95 atoms): 33 to 136 s each on 16 vCPUs (AMD EPYC, Intel Xeon).", "r²SCAN+rVV10 single point, with a search for lower electronic states, 24 runs (84 to 95 atoms): 52 to 363 s each on 16 vCPUs (AMD EPYC, Intel Xeon).", "r²SCAN+rVV10 relaxation of a molecule in the DFT code, with the learned potential PET-MAD choosing the steps, 3 runs (5 to 11 atoms): 25 to 45 s each on 8 vCPUs (AMD EPYC).", "r²SCAN+rVV10 single point of a molecule in the DFT code, with a search for lower electronic states, 3 runs (5 to 11 atoms): 23 to 36 s each on 8 vCPUs (AMD EPYC).", "search for the step's paths with the learned potential PET-MAD and D3(BJ), 5 runs (95 atoms): 805 to 7,397 s each on 16 vCPUs (AMD EPYC, Intel Xeon).", "first guesses at the step's saddles with the learned potential PET-MAD and D3(BJ), 5 runs (95 atoms): 181 to 521 s each on 16 vCPUs (AMD EPYC, Intel Xeon).", "searches for saddles and their ends with a learned potential, and not DFT, 15 runs (95 atoms): 11 to 712 s each on one shared H100.", "turning groups about their bonds, with no energies, 5 runs: 2 to 3 s each on 4 vCPUs (Intel Xeon).", "checks of the proposed structures with the learned potential PET-MAD and D3(BJ), 5 runs (95 atoms): 50 to 156 s each on 8 vCPUs (AMD EPYC, Intel Xeon).", "r²SCAN+rVV10 search for saddles and their ends in the DFT code, with the learned potential PET-MAD choosing the steps, 4 runs (95 atoms): 571 to 2,406 s each on 32 vCPUs (AMD EPYC, Intel Xeon).", "rev-vdW-DF2 single point of a molecule in the DFT code, with a search for lower electronic states, 3 runs (5 to 11 atoms): 15 to 45 s each on 8 vCPUs (AMD EPYC, Intel Xeon).", "optB88-vdW single point of a molecule in the DFT code, with a search for lower electronic states, 3 runs (5 to 11 atoms): 15 to 46 s each on 8 vCPUs (AMD EPYC, Intel Xeon).", "HSE06-D3(BJ) single point of a molecule in the DFT code, with a search for lower electronic states, 3 runs (5 to 11 atoms): 16 to 57 s each on 8 vCPUs (AMD EPYC, Intel Xeon).", "ωB97M-V single point of a molecule in the DFT code, with a search for lower electronic states, 3 runs (5 to 11 atoms): 46 to 262 s each on 8 vCPUs (AMD EPYC, Intel Xeon).", "rev-vdW-DF2 single point, with a search for lower electronic states, 3 runs (84 to 95 atoms): 56 to 67 s each on 16 vCPUs (AMD EPYC).", "optB88-vdW single point, with a search for lower electronic states, 3 runs (84 to 95 atoms): 39 to 136 s each on 16 vCPUs (AMD EPYC, Intel Xeon).", "HSE06-D3(BJ) single point, with a search for lower electronic states, 3 runs (84 to 95 atoms): 251 to 887 s each on 16 vCPUs (AMD EPYC, Intel Xeon).", "ωB97M-V single point, with a search for lower electronic states, 3 runs (84 to 95 atoms): 1,035 to 1,958 s each on 16 vCPUs (AMD EPYC, Intel Xeon).", "rev-vdW-DF2 single points on 4 structures in the DFT code, with a search for lower electronic states, 2 runs (95 atoms): 163 to 389 s each on 16 vCPUs (AMD EPYC, Intel Xeon).", "optB88-vdW single points on 4 structures in the DFT code, with a search for lower electronic states, 2 runs (95 atoms): 154 to 340 s each on 16 vCPUs (AMD EPYC).", "HSE06-D3(BJ) single points on 4 structures in the DFT code, with a search for lower electronic states, 2 runs (95 atoms): 952 to 3,025 s each on 16 vCPUs (AMD EPYC, Intel Xeon).", "ωB97M-V single points on 4 structures in the DFT code, with a search for lower electronic states, 2 runs (95 atoms): 14,455 to 20,098 s each on 16 vCPUs (Intel Xeon).", "rev-vdW-DF2 single points on 3 structures in the DFT code, with a search for lower electronic states, 2 runs (95 atoms): 301 to 344 s each on 16 vCPUs (Intel Xeon).", "optB88-vdW single points on 3 structures in the DFT code, with a search for lower electronic states, 2 runs (95 atoms): 122 to 188 s each on 16 vCPUs (AMD EPYC).", "HSE06-D3(BJ) single points on 3 structures in the DFT code, with a search for lower electronic states, 2 runs (95 atoms): 733 to 1,306 s each on 16 vCPUs (AMD EPYC).", "ωB97M-V single points on 3 structures in the DFT code, with a search for lower electronic states (95 atoms): 10,607 s on 16 vCPUs (Intel Xeon).", "r²SCAN+rVV10 force constants by finite differences in the DFT code, 10 runs (84 to 95 atoms): 96 to 2,172 s each on 16 vCPUs (AMD EPYC, Intel Xeon).", "r²SCAN+rVV10 force constants by finite differences in the DFT code, 2 runs (8 to 11 atoms): 117 to 387 s each on 8 vCPUs (AMD EPYC).", "single points of a molecule or a capped cluster in HSE06-D3(BJ), ωB97M-V, r²SCAN+rVV10, in a triple-zeta basis, in the DFT code, 17 runs (5 to 31 atoms): 3 to 42 s each on 8 vCPUs (AMD EPYC, Intel Xeon).", "CCSD(T) of a molecule or a capped cluster in a triple-zeta basis, with MP2 in a quadruple-zeta one, in the DFT code, 6 runs (5 to 17 atoms): 3 to 204 s each on 8 vCPUs (AMD EPYC, Intel Xeon).", "CCSD(T) of a molecule or a capped cluster in a triple-zeta basis, with MP2 in a quadruple-zeta one, in the DFT code, 8 runs (20 to 25 atoms): 42 to 321 s each on 16 vCPUs (AMD EPYC, Intel Xeon).", "CCSD(T) of a molecule or a capped cluster in a triple-zeta basis, with MP2 in a quadruple-zeta one, in the DFT code, 3 runs (31 atoms): 170 to 275 s each on 32 vCPUs (AMD EPYC, Intel Xeon)."]}